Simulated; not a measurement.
{"material": "amorphous W₅₆N₃₉Si₅", "nominal_atomic_percent": {"N": 39.0, "Si": 5.0, "W": 56.0}, "how_its_cells_were_made": "The learned potential PET-MAD-S 1.6 cooled 6 melts of about 100 atoms (starting temperature 3700 to 4200 K) at 82 to 93 K/ps, with its pressure corrected to DFT's, to 45% of their starting temperature, and then to 300 K in a few ps. VASP, in r²SCAN at one k-point, without spin, then relaxed each glass's atoms and volume at 0 K. Springs keep nitrogen atoms from pairing while a cell is hot, so a real melt might lose that nitrogen as gas. So fast a quench leaves more disorder than a real glass has, and the composition may really crystallise or unmix. A quench can leave far fewer Si–N bonds than a sputtered film has.", "cell": "Number 3 of 4. One cell's values scatter about the glass's.", "atoms_in_the_cell": {"N": 40, "Si": 5, "W": 57}, "structure": {"method": "A learned potential's quench, relaxed in r²SCAN by VASP.", "cubic_cell_side_angstrom": 10.99, "positions_angstrom": {"N": [[0.16, 2.26, 2.09], [6.78, 4.48, 2.58], [1.67, 10.83, 1.11], [7.57, 2.05, 8.65], [5.56, 4.44, 8.05], [9.69, 6.23, 2.36], [1.89, 9.09, 10.46], [9.96, 6.75, 10.71], [3.23, 1.8, 3.73], [8.16, 8.57, 1.64], [1.45, 6.77, 5.73], [1.15, 5.12, 9.72], [4.4, 4.24, 4.27], [2.57, 3.15, 0.6], [0.85, 9.83, 3.65], [2.42, 7.08, 0.79], [3.32, 9.98, 3.48], [4.86, 5.84, 10.19], [3.48, 0.69, 6.03], [10.1, 6.72, 7.18], [9.16, 4.0, 0.61], [2.05, 1.72, 8.21], [4.66, 0.61, 9.99], [10.87, 4.23, 7.26], [3.35, 9.88, 8.16], [5.96, 3.1, 10.87], [7.22, 10.4, 0.05], [7.73, 7.38, 8.79], [9.82, 8.14, 4.54], [8.52, 4.6, 8.87], [7.31, 6.71, 3.97], [2.47, 7.16, 8.6], [5.36, 7.02, 7.36], [5.2, 7.43, 2.15], [4.02, 8.42, 5.58], [10.8, 2.88, 9.64], [1.27, 5.19, 2.8], [5.46, 8.64, 10.7], [5.87, 1.85, 2.55], [4.14, 5.05, 1.73]], "Si": [[7.94, 4.19, 5.92], [0.73, 10.6, 6.63], [10.73, 1.57, 5.59], [7.44, 9.79, 5.86], [3.91, 3.75, 7.99]], "W": [[5.46, 5.78, 3.35], [10.45, 4.14, 5.23], [9.42, 2.87, 7.73], [1.44, 3.0, 6.77], [4.02, 1.08, 7.98], [10.47, 4.31, 2.17], [6.1, 7.41, 5.47], [5.22, 9.45, 4.17], [3.86, 9.69, 10.06], [7.08, 0.4, 3.5], [3.78, 2.7, 5.51], [4.31, 0.47, 2.53], [6.94, 0.25, 7.85], [0.15, 0.25, 2.34], [8.42, 0.49, 9.95], [0.11, 8.21, 6.25], [5.14, 9.31, 7.36], [8.79, 6.64, 5.65], [7.93, 8.66, 3.69], [6.36, 3.1, 4.28], [1.96, 0.34, 4.65], [7.56, 2.81, 1.78], [5.96, 0.97, 0.56], [1.24, 2.72, 3.77], [0.26, 1.07, 8.8], [6.27, 2.77, 7.13], [0.11, 10.3, 10.62], [3.32, 7.07, 6.85], [4.92, 5.09, 6.1], [9.87, 10.27, 4.6], [8.71, 10.66, 1.61], [1.45, 9.12, 8.42], [8.28, 1.4, 5.72], [3.39, 3.23, 2.31], [3.04, 1.05, 0.31], [9.46, 10.25, 7.79], [1.52, 8.8, 1.5], [6.25, 9.26, 1.56], [0.08, 6.56, 3.92], [2.17, 3.23, 9.61], [4.39, 7.17, 0.42], [9.73, 7.79, 8.82], [2.77, 6.45, 2.63], [4.4, 4.18, 10.86], [10.18, 4.91, 10.03], [8.47, 5.01, 3.58], [9.36, 2.07, 3.38], [7.78, 3.25, 10.17], [6.86, 8.99, 9.32], [5.46, 0.61, 5.66], [2.25, 5.1, 4.9], [7.04, 5.79, 7.76], [9.98, 7.87, 1.32], [10.01, 2.04, 0.38], [2.33, 8.41, 4.33], [0.86, 5.88, 7.77], [1.08, 7.17, 10.16]]}}, "density": {"method": "The volume that VASP's r²SCAN gave after the learned potential's quench.", "known_error": "Against 31 measured amorphous metals it was 3% high on average, and its root-mean-square error in a change was 9%.", "g_per_cm3": 14.0}, "resistivity": {"method": "Calculated by the Kubo–Greenwood formula, in r²SCAN without spin, by our plane-wave PAW DFT code, at 500 eV on a shifted 3×3×3 mesh. The formula's delta function is broadened to a half-width of 0.1 eV at 1/e of its height. The conductivity is averaged over the axes. The structure is VASP's relaxed one, with no thermal motion, so the temperature enters only by the Fermi function. Spin–orbit coupling, localisation beyond the cell, and a real sample's impurities, voids and surfaces are left out.", "known_error": "It narrowly missed our bar on 93 measured amorphous metals with under 40% of Mn, Fe and Co. It was about 10% low on average, and the root-mean-square error of the logarithm was 26% (32% among films), against 53% for one constant. By a split made afterwards, the 71 that are based on transition metals give 21% against 28%, with 83% of clearly different pairs in the right order, where our bar is 85%. All ten that measure over 300 µΩ cm came out at 0.4 to 0.7 of that. Only one of the 93 held nitrogen, and none was a boride or phosphide of an early transition metal.", "cautions": ["Some of these results are doubtful; see the notes after them."], "at_300_k_microohm_cm": 276.0, "at_other_broadenings_microohm_cm": {"0.05 eV": 310.0, "0.2 eV": 266.0, "0.4 eV": 245.0}, "notes_on_the_results": {"cautions": ["In this cell, the program found no broadening at which the conductivity is level at 300 K.", "The ten checked alloys that were calculated at over 200 µΩ cm came out at 0.5 to 1.4 of their measured values, and mostly too low."]}}, "density_of_states": {"method": "Our sums over the same levels, in r²SCAN without spin, by our plane-wave PAW DFT code, each broadened by exp(−x²/s²) with s = 0.15 eV, and counting both spins.", "known_error": "It wasn't checked against measurements. A measured Sommerfeld coefficient is larger than the bare one, by the electrons' coupling to vibrations and spins.", "at_the_fermi_level_per_ev_and_atom": 0.38}, "run_times": ["r²SCAN ground state and Kubo–Greenwood sums in our DFT code (102 atoms): 180 s on 16 vCPUs (AMD EPYC)."]}